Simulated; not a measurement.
{"formula": "HfZrO4", "space_group": "Cmmm", "property": "a dopant's or impurity's charge states, levels and formation energy", "of": {"defect": "interstitial Mg"}, "series": ["Guests between the atoms in HfZrO4 (Cmmm)", "Mg between the atoms in different crystals"], "results": {"r²SCAN": {"method": {"name": "r²SCAN supercell at one k-point, searched from several starting structures in PBEsol, corrected for its size, and set against HSE06's band edges, with the energies of the states that are stable or nearly so from a larger supercell of 144 atoms", "program": "VASP 6.6.1 for the supercells and the alignment of the band edges, and our DFT code for the host's permittivities, gap in HSE06 and competing phases, with our own scripts for the search, the relaxations and the size correction", "known_error": "As it's run here, against 10 measured levels of interstitials (all in Si or Ge), this method was 0.08 eV off on average, or 7% of the gap (18% at worst), where guessing mid-gap is 27% off. Any that it didn't find in the gap (2) count as at its edge. That passed our mark. The tests of the method as it's run here weren't blind: the calculation, and our rules for which values count, were refined after results on those cases had been seen, though nothing was fitted to them. Formation energies were checked only for 8 interstitial 3d metals in Si, and were 0.43 eV (16%) from measured ones on average, and mostly too low.", "formation_energies": "They are VASP's, all raised by 0.01 eV, which is our DFT code's difference from it on single points at a charge of +2, each with its own elements. That is because VASP's PAW files here are lighter."}, "values": {"host_band_gap_in_HSE06_eV": 5.3, "stable_charges": [2, 1, 0], "further_charges_may_be_stable": true, "transition_levels": [{"charges": "+2/+1", "rests_on": "the carrier's orbital in the distorted cell without it, which avoids self-interaction", "above_valence_band_eV": 4.65, "below_conduction_band_eV": 0.65, "kind": "electron localised at the defect"}, {"charges": "+1/0", "above_valence_band_eV": null, "below_conduction_band_eV": null}], "formation_energy_with_fermi_level_at_valence_band_top_eV": {"+2": -6.73, "+1": -2.09, "0": null}, "formation_energy_with_fermi_level_in_mid_gap_eV": -1.43, "growth_for_these_energies": {"favours_the_defect": "most", "chemical_potentials_from_elements_at_0_K_eV": {"Mg": -0.53}, "in_equilibrium_with": ["the phases into which the crystal would decompose, in its place", "solid ZrO (structure by analogy)", "solid MgO from the Materials Project", "solid ZrO₂ from the Materials Project"]}, "unpaired_electrons": {"+2": 0, "+1": 1}, "capture_of_a_carrier": {"charge_before": 1, "captures": "hole", "zero_phonon_line_eV": 4.65, "relaxation_energy_eV": 0.82, "mean_phonon_energy_meV": 77, "huang_rhys_factor": 10.7, "classical_barrier_to_nonradiative_capture_eV": 4.47, "emission_peak_if_radiative_eV": 3.83, "emission_width_at_300_K_eV": 0.62}}, "bader_charges": {"method": "Bader's partition of r²SCAN's density in our DFT code, on VASP's structures and spins, in units of e. They are usually much smaller than formal charges.", "by_the_cell's_charge": {"+2": {"guest": 1.73, "nearest_neighbours": [{"element": "O", "count": 6, "mean_charge": -1.44, "in_the_perfect_crystal": -1.36}]}}}, "second_code": {"method": "Our DFT code repeated the stable states in r²SCAN as single points on VASP's structures and spins, with its own PAW files and its own energies of the elements. It then searched each for a lower electronic state, with the spin free and the atoms held. The structures, the band edges, any change in a larger supercell and any hydrogen-like estimate are taken from the first calculation, so those aren't checked. For a localised carrier only the closed shell at its structure was repeated, since its energy is taken from that.", "levels_above_valence_band": {"(+2/+1)": {"VASP_eV": 4.65, "dft_eV": 4.69, "difference_as_percent_of_the_gap": 0.8}}, "formation_energy_from_the_elements_in_mid_gap": {"VASP_eV": -1.98, "dft_eV": -1.97, "difference_as_percent": 0.7}, "search_by_charge": {"+2": "It found no state more than 0.05 eV lower."}}}, "HSE06": {"method": {"name": "HSE06 supercell at one k-point, with the atoms relaxed from where r²SCAN left them after a search in PBEsol, and also from where the other hybrid did, and corrected for its size, with r²SCAN's changes of energy in a larger supercell of 144 atoms", "program": "Our DFT code, after the semilocal runs in VASP 6.6.1, with our own scripts for the search, the relaxations and the size correction", "known_error": "As it's run here, against 9 measured levels of interstitials (all in Si or Ge), this method was 0.13 eV off on average, or 12% of the gap (28% at worst), where guessing mid-gap is 26% off. Any that it didn't find in the gap (2) count as at its edge. That missed our pass mark, since it lacked over a fifth of the levels. It gave no value for 1 more. The tests of the method as it's run here weren't blind: the calculation, and our rules for which values count, were refined after results on those cases had been seen, though nothing was fitted to them."}, "values": {"host_band_gap_eV": 5.36, "stable_charges": null, "transition_levels": null}}, "DD-RSH-CAM": {"method": {"name": "DD-RSH-CAM supercell at one k-point, with the atoms relaxed from where r²SCAN left them after a search in PBEsol, and also from where the other hybrid did, and corrected for its size, with r²SCAN's changes of energy in a larger supercell of 144 atoms", "program": "Our DFT code, after the semilocal runs in VASP 6.6.1, with our own scripts for the search, the relaxations and the size correction", "known_error": "As it's run here, against 9 measured levels of interstitials (all in Si or Ge), this method was 0.23 eV off on average, or 20% of the gap (54% at worst), and mostly too high, where guessing mid-gap is 26% off. Any that it didn't find in the gap (2) count as at its edge. That missed our pass mark, since it lacked over a fifth of the levels. It gave no value for 1 more. The tests of the method as it's run here weren't blind: the calculation, and our rules for which values count, were refined after results on those cases had been seen, though nothing was fitted to them."}, "values": {"host_band_gap_eV": 6.52, "stable_charges": null, "transition_levels": [{"charges": "+2/+1", "above_valence_band_eV": 5.79, "below_conduction_band_eV": 0.73}]}}}, "agreement": "This defect has no settled list of stable charges in HSE06 or DD-RSH-CAM, so the functionals aren't compared on those, or on whether it has donor or acceptor levels. The one level that can be compared is (+2/+1): r²SCAN and DD-RSH-CAM put it 88% and 89% of the way up their gaps, and differ by 1% of the gap. Levels that aren't settled in r²SCAN and HSE06 are left out of this comparison, and may differ more. These results aren't independent: the hybrids start from r²SCAN's structures and spins, or from each other's, and try no other charge, and r²SCAN takes HSE06's band edges.", "formation_energy_from_the_elements_in_mid_gap": {"about": "The guest comes from its element at 0 K, and any atom that it replaces returns to its own, so no compound limits their chemical potentials. The Fermi level is in the middle of HSE06's gap, and each method has its own lowest charge there. The elements have r²SCAN's structures and magnetic orders in each method, but for weak moments and moves worth under 0.05 eV, and any change that r²SCAN found in a larger supercell is added in each. Unless it's noted otherwise, the r²SCAN and rev-vdW-DF2 values are VASP's, shifted by our DFT code's difference from it on single points in r²SCAN. The HSE06 value comes from the same code and supercells as its levels, with no dispersion forces. The rev-vdW-DF2 value comes from single points in VASP on r²SCAN's structures and spins, at each charge within 0.5 eV of the lowest in r²SCAN. HSE06's and rev-vdW-DF2's formation energies haven't been checked against measurements.", "r²SCAN": {"program": "VASP, shifted towards our DFT code", "charge": 2, "energy_eV": -1.97}, "HSE06": {"no_value": "It isn't settled in this method."}, "rev-vdW-DF2": {"program": "VASP, shifted towards our DFT code", "charge": 2, "energy_eV": -1.75}, "agreement": {"on_the_sign": "they agree", "spread_eV": 0.22, "spread_as_percent_of_the_mean_size": 12}}, "explaining_quantities": {"about": "These are for the first supercell, and the charges that came out stable, except those whose energy is only an estimate. Each functional relaxes from the last one's structure, and stops once it's predicted to gain under 8 meV more (16 in r²SCAN, after its first step), so distances may be a few hundredths of an Å off its own minimum, or still the last one's. One k-point can split bonds that should be equal, by as much as 6% for a soft centre in a narrow gap, and so a splitting of that size doesn't show a real distortion. A guest's move off its site may be false too. Orbitals are Kohn–Sham ones at the supercell's one k-point, which misses the band edges, and count from that functional's own valence-band top with no correction for the cell's charge, so they aren't transition levels. The nearest atoms needn't all be bonded.", "host_band_edges_on_r²SCAN's_structure_with_the_mean_potentials_aligned": {"r²SCAN": {"valence_band_top_eV": 0.0, "conduction_band_bottom_eV": 4.17}, "HSE06": {"valence_band_top_eV": -0.7, "conduction_band_bottom_eV": 4.59}}, "host_static_permittivity_in_r²SCAN_principal_values": [27.3, 30.3, 32.2], "r²SCAN": {"moments_and_shares": "within VASP's atomic spheres", "by_charge": {"+2": {"no_atom_moved_in_this_functional": true, "nearest_atoms_Å": {"O": [1.92, 1.92, 2.14, 2.15, 2.15, 2.15]}, "largest_move_of_a_host_atom_Å": 0.36, "the_cell's_moment_μB": 0, "highest_filled_orbital": {"eV": -0.22, "percent_on_the_guest": 0}, "lowest_empty_orbital": {"eV": 4.24, "percent_on_the_guest": 0}}, "+1": {"nearest_atoms_Å": {"O": [1.91, 1.91, 2.13, 2.13, 2.15, 2.15]}, "largest_move_of_a_host_atom_Å": 0.35, "percent_of_the_trapped_carrier_on_the_guest": 0}}}, "HSE06": {"moments_and_shares": "Hirshfeld's and Voronoi's, in our DFT code", "by_charge": {"+2": {"is_settled": false, "nearest_atoms_Å": {"O": [1.91, 1.91, 2.15, 2.15, 2.15, 2.15]}, "largest_move_of_a_host_atom_Å": 0.34, "the_cell's_moment_μB": 0, "highest_filled_orbital": {"eV": -0.22, "percent_on_the_guest": 0}, "lowest_empty_orbital": {"eV": 5.43, "percent_on_the_guest": 1}}, "-1": {"is_settled": false, "nearest_atoms_Å": {"O": [1.89, 1.92, 2.08, 2.11, 2.12, 2.22]}, "largest_move_of_a_host_atom_Å": 0.4, "the_cell's_moment_μB": 1, "moment_on_the_guest_μB": 0.02, "highest_filled_orbital": {"eV": 4.3, "percent_on_the_guest": 1}, "lowest_empty_orbital": {"eV": 5.4, "percent_on_the_guest": 0}}}}, "DD-RSH-CAM": {"moments_and_shares": "Hirshfeld's and Voronoi's, in our DFT code", "by_charge": {"+2": {"is_settled": false, "nearest_atoms_Å": {"O": [1.89, 1.89, 2.14, 2.14, 2.15, 2.15]}, "largest_move_of_a_host_atom_Å": 0.33, "the_cell's_moment_μB": 0, "highest_filled_orbital": {"eV": -0.23, "percent_on_the_guest": 0}, "lowest_empty_orbital": {"eV": 6.57, "percent_on_the_guest": 1}}, "+1": {"is_settled": false, "nearest_atoms_Å": {"O": [1.89, 1.89, 2.14, 2.14, 2.16, 2.16]}, "largest_move_of_a_host_atom_Å": 0.31, "the_cell's_moment_μB": 1, "moment_on_the_guest_μB": 0.02, "highest_filled_orbital": {"eV": 4.85, "percent_on_the_guest": 1}, "lowest_empty_orbital": {"eV": 6.61, "percent_on_the_guest": 1}}, "-1": {"is_settled": false, "nearest_atoms_Å": {"O": [1.88, 1.9, 2.08, 2.11, 2.12, 2.23]}, "largest_move_of_a_host_atom_Å": 0.4, "the_cell's_moment_μB": 1, "moment_on_the_guest_μB": 0.02, "highest_filled_orbital": {"eV": 4.61, "percent_on_the_guest": 1}, "lowest_empty_orbital": {"eV": 6.56, "percent_on_the_guest": 0}}, "-2": {"is_settled": false, "nearest_atoms_Å": {"O": [1.91, 1.91, 2.07, 2.07, 2.15, 2.16]}, "largest_move_of_a_host_atom_Å": 0.37, "the_cell's_moment_μB": 0, "highest_filled_orbital": {"eV": 5.0, "percent_on_the_guest": 1}, "lowest_empty_orbital": {"eV": 6.75, "percent_on_the_guest": 1}}}}}, "structure": {"host": {"relaxed_in": "r²SCAN", "relaxed_by": "our DFT code", "cell": {"a": 6.855, "b": 6.871, "c": 3.238}, "sites": [["Hf", "2a", 0, 0, 0], ["Zr", "2c", 0.5, 0, 0.5], ["O", "4g", 0.3043, 0, 0], ["O", "4j", 0, 0.1935, 0.5]], "starting_structure": "a calculated one from the Materials Project"}, "defect_in_r²SCAN": {"supercell_vectors_Å": [[6.855, -6.871, 0.0], [-6.855, -6.871, 0.0], [0.0, 0.0, -9.715]], "the_16_nearest_atoms_from_the_guest_by_charge_Å": {"+2": [["O", -1.87, -0.4, 0.0], ["O", 1.87, 0.41, 0.0], ["O", 0.38, -1.55, 1.44], ["O", 0.38, -1.55, -1.44], ["O", -0.38, 1.55, 1.44], ["O", -0.38, 1.55, -1.44], ["Zr", 2.04, -1.86, 0.0], ["Zr", -2.04, 1.87, 0.0], ["Hf", 1.77, 1.8, 1.64], ["Hf", -1.77, -1.8, 1.64], ["Hf", -1.77, -1.8, -1.64], ["Hf", 1.77, 1.8, -1.64], ["O", -1.73, -3.06, 0.0], ["O", 1.73, 3.07, 0.0], ["O", 1.7, 0.42, 3.22], ["O", -1.71, -0.42, 3.22]], "+1": [["O", -1.87, -0.38, 0.0], ["O", 1.86, 0.43, 0.0], ["O", 0.34, -1.49, 1.48], ["O", 0.34, -1.49, -1.48], ["O", -0.37, 1.55, 1.44], ["O", -0.37, 1.55, -1.45], ["Zr", 2.01, -1.83, 0.01], ["Zr", -2.02, 1.88, 0.0], ["Hf", -1.76, -1.78, -1.65], ["Hf", -1.76, -1.78, 1.65], ["Hf", 1.77, 1.82, 1.64], ["Hf", 1.77, 1.82, -1.64], ["O", -1.72, -3.04, 0.0], ["O", 1.74, 3.08, 0.0], ["O", 1.73, 0.45, 3.22], ["O", 1.73, 0.45, -3.22]]}}}, "notes": {"on all the methods": ["Charges from +2 to −2 were calculated, in a supercell of 72 atoms whose images lie 9.7 Å apart. There, at one mean-value k-point, away from Γ, VASP relaxed 33 defect structures with PBEsol, and then, with r²SCAN, the best at each charge that the defect held. A relaxation stops, often at its first step in the second functional, once it is predicted to gain under 4 meV more in the first or 8 meV in the second (16 after its first step), and that gain is counted. One that runs out of steps may have up to 50 meV left. The size correction (after Kumagai and Oba) uses a static permittivity of 27 to 32 by axis. Of the structures in PBEsol, 12 began from random places, at a charge of +2. Where PBEsol left other forms near the best there, the lowest few were relaxed in r²SCAN too. That stage found no clearly lower state that is counted.", "Only its likeliest places and some random ones were calculated, so a lower one may have been missed.", "A guest that takes a host atom's site, and leaves that atom between the others, can count as this defect too, but the search often misses such forms. The values aren't compared with those of the two as separate defects, which may cost less.", "Only the nearest neighbours are listed, so longer bonds may be left out.", "Every value leaves out spin–orbit coupling, which in r²SCAN hardly changes the host's gap.", "The host was relaxed with its symmetry kept. On a coarser k-mesh that both codes took, VASP's gap with the supercell's PAW files differs from our DFT code's in HSE06 by −0.014 eV (−0.3%), and in DD-RSH-CAM by −0.007 eV (−0.1%).", "DD-RSH-CAM's share of exact exchange comes from the electronic permittivity in r²SCAN, and wasn't made self-consistent. Fitted to the screening in the random-phase approximation on r²SCAN's bands, its inverse range is 1.44 Å⁻¹.", "The search can still miss a lower structure. In 91 settled defects of a random sample, twelve further random starting structures at each charge that they held lowered the least energy at some Fermi level by over 0.1 eV in 11, in r²SCAN's first supercell. The median of those falls was 0.4 eV (17% of the gap), and the largest 1.9 eV. Counting unstable charges too, 27 of 424 states fell by over 0.1 eV. This record's values include no such further random structures.", "To scale any error here, 0.1 eV is 1.9% of this crystal's gap in HSE06. The tests and other runs of ours that the methods' notes cite mostly used earlier builds of the programs."], "on r²SCAN": ["Aligned by the mean electrostatic potential, HSE06's valence-band top lies 0.70 eV below r²SCAN's, and its conduction-band bottom 0.42 eV above r²SCAN's, whose gap is 4.17 eV with the supercell's settings. Unless it is said below, a deep level stays put while those edges move, so its depth changes by that edge's shift.", "With r²SCAN, VASP also relaxed the states that are stable or nearly so in a larger supercell, of 144 atoms whose images lie 13.7 Å apart, and corrected them likewise. That changed their energies by +0.01 eV at +2 and −0.02 eV at +1 with the electron trapped. The results include those changes, while the structures and the relaxation that follows a capture are the first cell's. Any other charge takes the change of the nearest one that was repeated without a trapped carrier. Counting from the valence-band top, the first cell alone gave (+2/+1) at 4.67 eV; (+1/0) not settled.", "At the level (+2/+1) the electron is localised on a single Zr (one with 6 O neighbours). Its energy is taken from the orbital that it fills, in the distorted cell with that orbital empty, since r²SCAN would spread it out, and moves with the conduction-band bottom from r²SCAN to HSE06. The level (+1/0) isn't given: a further electron may well be held like the one before it, but this method can't show how deeply. It isn't known whether the defect can turn negative.", "At a charge of +2, it has 6 O at 1.92 to 2.15 Å. At a charge of +1 the defect has the localised electron. 51% of its orbital is on one Zr, with 22% in all on two more Zr nearby. The first Zr's 6 bonds to O, of 2.02 to 2.28 Å, change by between −0.02 and +0.09 Å.", "These energies put the crystal 53 meV per atom above its competing phases of other formulas, so it is taken as level with them, which narrows the chemical potentials' range or fixes them. From its element at 0 K, whatever else that would form, it costs 0.53 eV less.", "At a charge of +1 the defect can capture a hole from the valence-band top, which frees 4.65 eV. The atoms then move, by 1.3 amu^½ Å in mass-weighted distance, and give 0.82 eV to phonons, so the emission peaks at 3.83 eV. Of that relaxation, 0.34 eV is the correction for the cell's size, mostly for the ions' polarisation beyond it. The motion and its forces are only those within the cell. By the forces that set off that motion, the phonons' mean energy is 77 meV, and so the Huang–Rhys factor is 11. That makes the band 0.59 eV wide at half its height in the cold, and 0.62 eV at 300 K. The two states' parabolas cross 4.5 eV up, which is the classical barrier to capture without light. Any error in HSE06's gap passes into these energies. Stiff modes rule the phonons' mean energy, so the Huang–Rhys factor is a lower bound. The hole is taken from its band's edge, though by this method it first traps itself in this crystal, by 0.34 eV, which would lower the zero-phonon line by as much. In our tests of an earlier version of this method in GaN, emission peaks were 0.15 to 0.9 eV too low, or 4 to 26% of its gap.", "These further numbers aren't settled. A state at a charge of 0 isn't counted, since this method can't put a further, loosely held electron on the same footing as the trapped first one. If it is counted, then by r²SCAN's own states, at +2, +1, 0, −1 and −2, without the trapped one, (+1/0) lies 0.01 eV below the conduction-band bottom. A carrier in a wide orbital is counted from its band edge there, and moves with it from r²SCAN to HSE06. The energy of so spread an electron depends on the cell. At its one k-point, the perfect crystal's lowest empty level lies 0.25 eV above the conduction-band bottom.", "By this method an electron also traps itself in the perfect crystal, by 0.37 eV, so no more than the rest of its depth binds it to the defect.", "These numbers aren't settled, and are only for information. With the Fermi level at the valence-band top, the formation energy came out at 3.20 eV or less at a charge of 0. A bound isn't a run's energy, but that of the next charge with a weakly bound carrier added.", "O₂ is taken as no richer than at 1000 K and 1 bar, and all else is at 0 K. With the Fermi level less than 3.37 eV above the valence-band top its energy is below zero, so it would form until it had pushed the Fermi level back. No growth is in equilibrium with so unstable a crystal. ", "HSE06 often makes so wide a gap too narrow, by a few tenths of an eV or, in the widest, by over 2 eV, so levels may lie further from one edge or both than is given, and one just inside the true gap may be missed. The edges' error also passes into the formation energies of charged states, and of those with a shallow or localised carrier.", "The chemical potentials rest on energies at 0 K in r²SCAN, by our DFT code, of the elements, the host and any competing phases, each relaxed within its symmetry and searched for lower magnetic states in small cells. Those phases were picked from lists of known and predicted crystals by earlier calculations and learned potentials' estimates, so one may have been missed. Unmeasured cells that seem to be only the host with a little of the guest weren't counted."], "on HSE06": ["Our DFT code then relaxed the perfect cell and seven of the defect's structures in HSE06, on the same lattice. The perfect cell's atoms moved by up to 0.01 Å, which gained 0.09 eV, and the defect's structures were given the same moves beforehand. The valence-band top and the gap of 5.36 eV are HSE06's by our DFT code for the crystal's own cell, whose atoms were relaxed likewise, but on a k-mesh and with its symmetry kept. That widened the gap by 0.06 eV.", "A charge more negative than 0 would be unusual for this defect, and isn't counted.", "At each structure's end our DFT code searched for a lower electronic state, with the net spin free. The atoms were held in that search, so it can miss a state that is lower only once they have moved. For the states that count it found none more than 0.03 eV lower.", "At a charge of −1 the defect was also relaxed from the structure and spin that it has in DD-RSH-CAM, which gave the state that counts, whose gain on relaxing is from there.", "With r²SCAN, VASP also relaxed the states that are stable or nearly so in a larger supercell, of 144 atoms whose images lie 13.7 Å apart, and corrected them likewise. That changed their energies by +0.01 eV at +2 and −0.02 eV at +1. HSE06 wasn't run in that cell, and its energies at those charges are given the same changes. Any other charge takes the change of the nearest one that was repeated without a trapped carrier. Where its own electron is spread and not trapped, that state takes the change of the one without it.", "As the Fermi level rises through the gap, the defect's charge seems to go from +2 to −1. (+2/−1) isn't settled, and came out 5.02 eV above the valence-band top and 0.34 eV below the conduction-band bottom. It takes more than one electron at once, but there the charge +1 lies 0.00 eV higher and 0 lies 0.06 eV higher, so near that a negative U isn't shown.", "Counting from the valence-band top, the study from r²SCAN's energies, in HSE06's gap of 5.30 eV on r²SCAN's structure, has (+2/+1) at 4.65 eV; (+1/0) not settled. That study's energy at a charge of +1 isn't plain r²SCAN's, whose self-interaction tends to spread a carrier. The trapped electron's energy is taken from its orbital, as calculated in the same structure without that carrier.", "At a charge of +2, it has 6 O at 1.91 to 2.15 Å. At a charge of −1, with one unpaired electron and 51% of the atoms' spin on one Zr, it has 6 O at 1.89 to 2.22 Å.", "The defect's own relaxation in HSE06 gained 0.01 eV at +2, 0.01 eV at +1, 0.15 eV at 0 and 0.02 eV at −1. With self-interaction taken out, the study in r²SCAN traps an electron 0.65 eV from the conduction-band bottom, at a charge of +1. Methods can differ by half an eV or more on such a carrier, even on one structure.", "The following capture's numbers are only for information, and aren't settled, since one of its two states isn't counted as stable. At a charge of −1 the defect can capture a hole from the valence-band top, which frees 4.96 eV. The atoms then move, by 6.4 amu^½ Å in mass-weighted distance, and give 1.15 eV to phonons, so the emission peaks at 3.81 eV. Of that relaxation, 0.27 eV is the correction for the cell's size, mostly for the ions' polarisation beyond it. The motion and its forces are only those within the cell. By the forces that set off that motion, the phonons' mean energy is 50 meV, and so the Huang–Rhys factor is 23. That makes the band 0.57 eV wide at half its height in the cold, and 0.65 eV at 300 K. The two states' parabolas cross 3.1 eV up, which is the classical barrier to capture without light. Any error in HSE06's gap passes into these energies. This capture is at the level (0/−1), 4.96 eV above the valence-band top and 0.40 eV below the conduction-band bottom. That isn't among the levels above, since the state at a charge of 0 misses being stable by 0.06 eV where it comes nearest. In that state, with two unpaired electrons and 64% of the atoms' spin on four Zr, it has 6 O at 1.91 to 2.16 Å.", "At a charge of −1 the defect has more electrons than its kind usually holds. The extra electrons may be trapped on the host's atoms beside it, and no run shows whether they would be lower if trapped far away.", "These further numbers aren't settled. A state at a charge of −2 isn't counted, since a carrier is held only weakly or loosely, and a distortion that wasn't calculated might trap it. If it is counted, then by HSE06's own states, at +2, +1, 0, −1 and −2, the uncounted state at a charge of −2 misses being stable by 0.20 eV.", "HSE06 often makes so wide a gap too narrow, by a few tenths of an eV or, in the widest, by over 2 eV, so levels may lie further from one edge or both than is given, and one just inside the true gap may be missed."], "on DD-RSH-CAM": ["Our DFT code then relaxed the perfect cell and seven of the defect's structures in DD-RSH-CAM, on the same lattice. The perfect cell's atoms moved by up to 0.02 Å, which gained 0.13 eV, and the defect's structures were given the same moves beforehand. The valence-band top and the gap of 6.52 eV are DD-RSH-CAM's by our DFT code for the crystal's own cell, whose atoms were relaxed likewise, but on a k-mesh and with its symmetry kept. That widened the gap by 0.09 eV. DD-RSH-CAM's share of exact exchange falls from 100% at short range to 22% at long range, which is the inverse of the crystal's electronic permittivity, and is half way between at 0.3 Å. Where a band edge is made of d levels whose shell isn't full, DD-RSH-CAM's gap can be far too wide: by 1 to 3 eV in the monoxides from MnO to NiO (Liu et al., 2020, J. Phys.: Condens. Matter 32, 015502). In our tests it is 0.7 eV too wide in TiO₂, whose shell is empty, and in LiCoO₂, whose cobalt has no moment, it is 6.5 eV where HSE06 gives 4.2.", "A charge more negative than 0 would be unusual for this defect, and isn't counted.", "At each structure's end our DFT code searched for a lower electronic state, with the net spin free. The atoms were held in that search, so it can miss a state that is lower only once they have moved. For the states that count it found none more than 0.03 eV lower.", "At a charge of −1 the defect was also relaxed from the structure and spin that it has in HSE06, which gave no clearly lower state that it holds tightly.", "With r²SCAN, VASP also relaxed the states that are stable or nearly so in a larger supercell, of 144 atoms whose images lie 13.7 Å apart, and corrected them likewise. That changed their energies by +0.01 eV at +2 and −0.02 eV at +1. DD-RSH-CAM wasn't run in that cell, and its energies at those charges are given the same changes. Any other charge takes the change of the nearest one that was repeated without a trapped carrier. Where its own electron is spread and not trapped, that state takes the change of the one without it.", "As the Fermi level rises through the gap, the defect's charge seems to go from +2 to +1, then −1, then −2. (+2/+1) lies 5.79 eV above the valence-band top and 0.73 eV below the conduction-band bottom. (+1/−1) isn't settled, and came out 5.83 eV above the valence-band top and 0.69 eV below the conduction-band bottom. It takes more than one electron at once, but there the charge 0 lies 0.05 eV higher, so near that a negative U isn't shown. (−1/−2) isn't settled, and came out 6.49 eV above the valence-band top and 0.04 eV below the conduction-band bottom.", "Counting from the valence-band top, the study from r²SCAN's energies, in HSE06's gap of 5.3 eV, has (+2/+1) at 4.65 eV; (+1/0) not settled. That puts (+2/+1) 0.65 eV below HSE06's conduction-band bottom. That study's energy at a charge of +1 isn't plain r²SCAN's, whose self-interaction tends to spread a carrier. The trapped electron's energy is taken from its orbital, as calculated in the same structure without that carrier.", "At a charge of +2, it has 6 O at 1.89 to 2.15 Å. At a charge of +1, with one unpaired electron and 54% of the atoms' spin on one Zr, it has 6 O at 1.89 to 2.16 Å. At a charge of −1, with one unpaired electron and 57% of the atoms' spin on one Zr, it has 6 O at 1.88 to 2.23 Å. At a charge of −2, it has 6 O at 1.91 to 2.16 Å.", "The defect's own relaxation in DD-RSH-CAM gained 0.04 eV at +2, 0.03 eV at +1, 0.26 eV at 0, 0.69 eV at −1 and 0.43 eV at −2. With self-interaction taken out, the study in r²SCAN traps an electron 0.65 eV from the conduction-band bottom, at a charge of +1. Methods can differ by half an eV or more on such a carrier, even on one structure.", "The following capture's numbers are only for information, and aren't settled, since one of its two states isn't counted as stable. At a charge of −1 the defect can capture a hole from the valence-band top, which frees 5.79 eV. The atoms then move, by 6.0 amu^½ Å in mass-weighted distance, and give 1.19 eV to phonons, so the emission peaks at 4.59 eV. Of that relaxation, 0.27 eV is the correction for the cell's size, mostly for the ions' polarisation beyond it. The motion and its forces are only those within the cell. By the forces that set off that motion, the phonons' mean energy is 55 meV, and so the Huang–Rhys factor is 22. That makes the band 0.60 eV wide at half its height in the cold, and 0.68 eV at 300 K. The two states' parabolas cross 4.4 eV up, which is the classical barrier to capture without light. Any error in DD-RSH-CAM's gap passes into these energies. This capture is at the level (0/−1), 5.79 eV above the valence-band top and 0.74 eV below the conduction-band bottom. That isn't among the levels above, since the state at a charge of 0 misses being stable by 0.05 eV where it comes nearest. In that state, with two unpaired electrons and 51% of the atoms' spin on two Zr, it has 6 O at 1.89 to 2.17 Å.", "That near the conduction-band bottom, and at so high a charge, (−1/−2) may not lie in the gap at all, given the error of the correction for the cell's size. At a charge of −1 or −2 the defect has more electrons than its kind usually holds. The extra electrons may be trapped on the host's atoms beside it, and no run shows whether they would be lower if trapped far away."]}, "run_times": ["HSE06 single point, with a search for lower states, in our DFT code (72 atoms): 20 s on one H200.", "HSE06 relaxation, with a search for lower states, in our DFT code (72 atoms): 18 s on one H200.", "HSE06 band edges of the host in our DFT code (6 atoms): 9 s on 16 vCPUs (AMD EPYC).", "HSE06 relaxation of the host's own cell in our DFT code (6 atoms): 38 s on 8 vCPUs (Intel Xeon).", "HSE06 band edges of the host in our DFT code (6 atoms): 15 s on 8 vCPUs (AMD EPYC).", "HSE06 relaxation, with a search for lower states, in our DFT code, 7 runs (73 atoms): 699 to 4,839 s each on 8 vCPUs (Intel Xeon).", "DD-RSH-CAM single point, with a search for lower states, in our DFT code (72 atoms): 28 s on one H200.", "DD-RSH-CAM relaxation, with a search for lower states, in our DFT code (72 atoms): 21 s on one H200.", "DD-RSH-CAM band edges of the host in our DFT code (6 atoms): 15 s on 16 vCPUs (AMD EPYC).", "DD-RSH-CAM relaxation of the host's own cell in our DFT code (6 atoms): 37 s on 8 vCPUs (AMD EPYC).", "DD-RSH-CAM band edges of the host in our DFT code (6 atoms): 45 s on 8 vCPUs (Intel Xeon).", "DD-RSH-CAM relaxation, with a search for lower states, in our DFT code, 8 runs (72 to 73 atoms): 1,181 to 12,866 s each on 8 vCPUs (AMD EPYC, Intel Xeon).", "HSE06 single point, with a search for lower states, in our DFT code (73 atoms): 1,026 s on 8 vCPUs (AMD EPYC).", "DD-RSH-CAM single point, with a search for lower states, in our DFT code (73 atoms): 1,392 s on 8 vCPUs (AMD EPYC).", "HSE06 single point of a reference in our DFT code (2 atoms): 24 s on 8 vCPUs (AMD EPYC).", "r²SCAN single point, with a search for lower states, in our DFT code, 3 runs (72 to 73 atoms): 48 to 170 s each on 8 vCPUs (AMD EPYC, Intel Xeon).", "r²SCAN single point of a reference in our DFT code (2 atoms): 4 s on 8 vCPUs (AMD EPYC)."]}